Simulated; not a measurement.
{"formula": "ScCo2Al", "space_group": "Fm-3m", "property": "magnetic ordering temperature, exchange couplings and magnons", "method": {"name": "r²SCAN linear response, with a classical Monte Carlo", "program": "The DFT code and UppASD 6.0.2"}, "notes": ["The spins are turned slightly, with all the electrons free to relax, and the energy is mapped on E = −Σ J e·e over pairs of unit vectors, so a positive J favours parallel spins.", "The response is on a k-mesh of 864 points, with 92 empty bands and a smearing of 0.1 eV.", "The Curie–Weiss temperature is much rougher than an ordering temperature, and can have the wrong sign where couplings compete.", "A coupling's neighbours are the number of such pairs that an atom of its first site has, on average.", "The remaining notes are on the crystal's structure and ground state.", "r²SCAN puts the magnetic metals Cr, Fe and Co too low in energy beside many of their compounds, so one that has been made can seem unstable, most of all where that element is among its competing phases.", "r²SCAN can give a metal moments that are too large, or that the real one lacks, and can choose the wrong order."], "caution": "Some of these results are doubtful; see the notes after them.", "structure": {"cell": {"a": 5.948}, "sites": [["Sc", "4a", 0, 0, 0], ["Co", "8c", 0.25, 0.25, 0.25], ["Al", "4b", 0.5, 0.5, 0.5]], "relaxed_in": "r²SCAN", "starting_structure": "a calculated one from the Open Quantum Materials Database"}, "values": {"neel_temperature_K": 79, "mean_field_temperature_K": 106, "curie_weiss_temperature_K": -291, "model_keeps_the_order": true, "magnon_bandwidth_meV": 120, "fastest_magnon_speed_km_per_s": 63, "slowest_magnon_speed_km_per_s": 49, "mean_spins_within_spheres_μB": {"Co": 0.67}, "chief_couplings": [{"pair": "Co–Co", "distance_Å": 2.97, "neighbours": 2, "spins": "opposed", "J_meV": -3.46}, {"pair": "Co–Co", "distance_Å": 2.97, "neighbours": 4, "spins": "parallel", "J_meV": -0.5}, {"pair": "Co–Co", "distance_Å": 4.21, "neighbours": 12, "spins": "67% opposed", "J_meV": -2.88}, {"pair": "Co–Co", "distance_Å": 5.15, "neighbours": 8, "spins": "opposed", "J_meV": -2.52}, {"pair": "Co–Co", "distance_Å": 5.95, "neighbours": 2, "spins": "parallel", "J_meV": -1.35}, {"pair": "Co–Co", "distance_Å": 5.95, "neighbours": 4, "spins": "parallel", "J_meV": 0.5}, {"pair": "Co–Co", "distance_Å": 6.65, "neighbours": 8, "spins": "parallel", "J_meV": -0.37}, {"pair": "Co–Co", "distance_Å": 6.65, "neighbours": 16, "spins": "half opposed", "J_meV": -0.15}, {"pair": "Co–Co", "distance_Å": 7.28, "neighbours": 8, "spins": "parallel", "J_meV": -0.11}, {"pair": "Co–Co", "distance_Å": 7.28, "neighbours": 16, "spins": "opposed", "J_meV": 0.03}, {"pair": "Co–Co", "distance_Å": 8.92, "neighbours": 2, "spins": "opposed", "J_meV": -0.7}, {"pair": "Co–Co", "distance_Å": 8.92, "neighbours": 28, "spins": "29% opposed", "J_meV": -0.01}]}, "ground_state": {"method": "r²SCAN", "program": "dft", "energy_above_hull_meV_per_atom": 4, "magnetic_order": "antiferromagnetic", "kind_of_order_is_decided_in_this_method": false}, "notes_on_the_results": {"notes": ["With all its spins parallel, the crystal lies 1.2 meV per spin above this order in r²SCAN, which is far less than in the model. So its spins don't follow the model, and none of these values can be relied on.", "In this calculation it is a metal.", "All of one atom's couplings add up to: Co +33.2 meV. In such a sum each counts as positive where it favours this order. The model fades them out between 7 and 14 Å, and each sum is of the faded ones, though the chief couplings are given whole. Pairs that the crystal's symmetry relates have different couplings in this order, which no Heisenberg model on a rigid lattice would give. One cause may be that the order strains the cell, so that the pairs' lengths differ from those listed by up to 0.04 Å. The couplings are therefore averaged for all but the magnons, and then add up to: Co +27.3 meV. In the model, parallel spins lie 51 meV per spin above this order, with the structure held.", "In the model this order is stable against every small turn, so no spiral, canting or other order lies lower.", "Moments this small change their size as they turn, which the model leaves out, so the temperatures may be wrong by a factor of two or more. Couplings that oppose this order cancel 47% of those that favour it. The Monte Carlo's figure is sensitive to errors in that share.", "The magnons are from linear spin-wave theory without anisotropy. The higher magnons would be broadened by the electrons' spin flips. The model holds these small moments at a fixed size, so its magnons may be far off.", "The remaining notes are on the crystal's structure and ground state.", "The magnetic order is undecided, since the lowest states are too close to rank with confidence.", "In its magnetic order, a distortion strains the crystal by up to 0.6%, which is averaged out in the structure that is given."]}, "run_times": {"this_property": ["r²SCAN single point (8 atoms, 150 k-points, spin-polarised, light settings): 6 s on 4 vCPUs (AMD EPYC).", "r²SCAN single point with exchange couplings (8 atoms, 864 k-points, spin-polarised): 10 min on 16 vCPUs (AMD EPYC).", "UppASD, classical Heisenberg Monte Carlo temperature scan with the model's ground state and spin waves (4 spins and 920 couplings per cell, supercells of some thousands of spins): 50 s on 16 vCPUs (AMD EPYC).", "Together these used 2.9 vCPU-hours."]}}